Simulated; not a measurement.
{"subject": "Segregation of F as an interstitial to the coincidence interface of B20 CoSi(001) with bcc Ta(110)", "series": ["Guests as interstitials at the coincidence interface of B20 CoSi(001) with bcc Ta(110), in which the guest changes", "F as an interstitial at the interfaces of CoSi (B20), in which the other material or the faces that meet changes"], "method": "Plane-wave PAW r²SCAN, at a cutoff of 570 eV, with no spin–orbit coupling, zero-point energy or entropy. The periodic cell has 204 sites and one guest for every 1.15 nm² of the interface, 8.8 Å from its images. Its size is fixed, and its second interface, whose atoms are held, is 13.6 Å away across the CoSi. The learned potential PET-MAD proposed forms at the interface from 66 starts. r²SCAN relaxed 6 of those forms, mostly the likeliest to be lowest. The perfect crystal, in a cell of 128 sites, was searched likewise. Throughout, the perfect crystal included, the guest is an added atom. It may prefer another sort of site, which isn't compared here. A guest beside a vacancy wasn't tried, and a large one may lie lower there. Nor was it tried on the sites of the Ta or inside that, where it may lie lower. Relaxations ran to 0.015 eV/Å, looser than the program's default, on 3 k-points with a Gaussian smearing of 0.25 eV. Each energy is a single point on 22 k-points, at a smearing of 0.15 eV, with a search for lower electronic states, extrapolated to no smearing. In those the program solves a few k-points and interpolates to the rest, which isn't its default, and the search's trials take a coarser mesh. The other cells' meshes are about as dense. The other methods are such single points on r²SCAN's lowest structures, scaled to their own volume of CoSi: PBEsol (510 eV, lengths × 1.0007) and RPBE (510 eV, lengths × 1.0174). Neighbours are an element's atoms up to 1.25 times as far as its nearest. A segregation energy is a form's energy less that of the guest's lowest form in the perfect crystal, so a negative one means that the interface binds it. Whether the guest would dissolve or precipitate isn't tested.", "known_errors": "In our tests on 6 cases at interfaces, twice the area moved the lowest segregation energy by 0.04 eV on average (8% of the mean size, and at most 0.11 eV), and the change in the work of separation by 0.07 eV on average (8% of the mean size, and at most 0.18 eV). Harder searches on other potentials found a form over 0.05 eV lower, in the bulk or at the interface, in none of 20 random cases, and on the faces in 4 of 20. None of those tests had a compound wire or SiO2. An added guest in a conducting compound has many forms. ", "lab_check": "Too few measurements could be compared to pass or fail our segregation energies at interfaces. Against the only one, a loosely measured enthalpy at Al's interface with Al₂O₃, r²SCAN bound the guest too weakly, by 57% of the measured size.", "clean_interface": {"method": "r²SCAN", "surface_cells_of_wire_and_partner": [6, 15], "angle_between_their_shortest_lattice_vectors_deg": 1.0, "wire_strain_percent": 0, "partner_principal_strains_percent": [2.7, -3.2], "wire_thickness_A": 13.6, "partner_thickness_A": 9.3, "wire_atoms_in_a_full_layer": 24, "wire_atoms_added_at_the_interface": 0, "wires_outer_layers": [{"atoms": 24, "spacing_from_the_partners_first_layer_A": 2.4}], "pairs_across_the_interface": {"Co-Ta": {"shortest_A": 2.35, "within_3.55_A": {"pairs_per_nm2": 30.4, "mean_A": 2.98}}, "Si-Ta": {"shortest_A": 2.47, "within_3.37_A": {"pairs_per_nm2": 27.8, "mean_A": 2.87}}}, "work_of_separation_J_m2": 3.81, "work_of_parting_one_layer_within_the_wire_J_m2": 3.12, "doubts": ["Some of these results are doubtful; see the notes after them."], "found_by": "learned potentials' searches over translations and the number of the wire's formula units, with the lowest forms relaxed in r²SCAN. The orientation and termination were chosen, and the interface was kept sharp.", "notes_on_the_results": {"doubts": ["It has an electronic state 0.09 eV a cell below the one in which it was relaxed."]}}, "doubts": ["Some of these results are doubtful; see the notes after them."], "in_the_perfect_crystal": [{"form": "interstitial", "r²SCAN": {"nearest_site_of_the_clean_cell_A": 1.19, "guest_to_neighbours_A": {"Si": [1.71, 2.02], "Co": [1.89, 1.96]}, "guest_Voronoi_volume_A3": 8.9, "largest_move_of_the_host_A": 0.53, "guest_Bader_charge_e": -0.97, "guest_Hirshfeld_moment_muB": 0.06}, "PBEsol": {"guest_Hirshfeld_moment_muB": 0.03}, "RPBE": {"guest_Hirshfeld_moment_muB": 0.04}}], "at_the_interface": [{"form": "interstitial, 1.1 Å from the plane, towards the Ta", "such_places_per_nm2": 0.87, "r²SCAN": {"nearest_site_of_the_clean_cell_A": 1.7, "guest_to_neighbours_A": {"Ta": [2.09, 2.09, 2.22, 2.28]}, "guest_Voronoi_volume_A3": 12.5, "largest_move_of_the_host_A": 0.41, "guest_Bader_charge_e": -0.86, "guest_Hirshfeld_moment_muB": 0.0, "segregation_energy_eV": -4.8}, "PBEsol": {"guest_Hirshfeld_moment_muB": 0.0}, "RPBE": {"guest_Hirshfeld_moment_muB": 0.0}}, {"form": "interstitial, 1.1 Å from the plane, towards the Ta", "such_places_per_nm2": 0.87, "r²SCAN": {"nearest_site_of_the_clean_cell_A": 1.47, "guest_to_neighbours_A": {"Ta": [2.11, 2.13, 2.28, 2.29, 2.38]}, "guest_Voronoi_volume_A3": 12.4, "largest_move_of_the_host_A": 0.64, "guest_Bader_charge_e": -0.86, "guest_Hirshfeld_moment_muB": 0.0, "segregation_energy_eV": -4.65}}, {"form": "interstitial, 1.8 Å from the plane, towards the Ta", "such_places_per_nm2": 0.87, "r²SCAN": {"nearest_site_of_the_clean_cell_A": 1.71, "guest_to_neighbours_A": {"Ta": [2.09, 2.13, 2.28, 2.31, 2.54]}, "guest_Voronoi_volume_A3": 12.7, "largest_move_of_the_host_A": 0.38, "guest_Bader_charge_e": -0.88, "guest_Hirshfeld_moment_muB": 0.0, "segregation_energy_eV": -4.54}}, {"form": "interstitial, 1.1 Å from the plane, towards the Ta", "such_places_per_nm2": 0.87, "r²SCAN": {"nearest_site_of_the_clean_cell_A": 1.44, "guest_to_neighbours_A": {"Ta": [2.09, 2.1, 2.29, 2.31, 2.34]}, "guest_Voronoi_volume_A3": 12.5, "largest_move_of_the_host_A": 0.67, "guest_Bader_charge_e": -0.86, "guest_Hirshfeld_moment_muB": 0.0, "segregation_energy_eV": -4.46}}, {"form": "interstitial, 1.2 Å from the plane, towards the Ta", "such_places_per_nm2": 0.87, "r²SCAN": {"nearest_site_of_the_clean_cell_A": 1.57, "guest_to_neighbours_A": {"Ta": [2.08, 2.11, 2.26, 2.31, 2.34]}, "guest_Voronoi_volume_A3": 12.2, "largest_move_of_the_host_A": 0.53, "guest_Bader_charge_e": -0.86, "guest_Hirshfeld_moment_muB": 0.0, "segregation_energy_eV": -4.43}}, {"form": "interstitial, 1.3 Å from the plane, towards the Ta", "such_places_per_nm2": 0.87, "r²SCAN": {"nearest_site_of_the_clean_cell_A": 1.8, "guest_to_neighbours_A": {"Ta": [2.12, 2.13, 2.13, 2.3, 2.46], "Co": [2.76], "Si": [2.85]}, "guest_Voronoi_volume_A3": 12.0, "largest_move_of_the_host_A": 0.34, "guest_Bader_charge_e": -0.88, "guest_Hirshfeld_moment_muB": 0.0, "segregation_energy_eV": -4.24}}], "lowest_form": {"segregation_energy_eV": {"r²SCAN": -4.8, "PBEsol": -4.93, "RPBE": -4.52}, "agreement": "The methods agree on the sign. In r²SCAN, PBEsol and RPBE the interface binds the guest. They span 0.41 eV, or 8% of the largest."}, "structure": {"about": "The lowest form at the interface, relaxed in r²SCAN, in Å, from the guest outwards. The interface is normal to z.", "cell": [[8.764, 0.0, 0.0], [-4.382, 13.147, 0.0], [-0.828, -0.681, 22.894]], "atoms": "F 0.00 0.00 0.00; Ta 1.47 1.49 0.05; Ta -1.19 -1.68 -0.36; Ta -1.73 1.40 -0.04; Ta 0.13 -0.15 2.27; Ta 2.16 -1.50 -0.06; Si 1.12 -1.36 -2.34; Si -0.08 0.87 -2.90; Co 2.14 0.71 -2.19; Co -2.27 0.67 -2.24; Ta -0.69 2.55 2.31; Co -0.96 -1.34 -3.16; Ta -2.79 -0.11 2.22; Ta 1.01 -2.77 2.23; Ta 3.06 -0.09 2.21; Si 1.31 2.93 -2.15; Ta 0.27 3.98 -0.06; Ta -1.89 -2.74 2.25; Ta 0.00 -4.12 -0.20; Ta 2.24 2.60 2.34; Si -3.09 -1.36 -2.42; Co -0.97 2.99 -2.83; Si -0.10 -3.49 -2.91; Co 2.04 -3.42 -2.21; Co -2.16 -3.43 -2.10; Co 1.24 -0.41 -4.39; Ta -4.56 1.23 -0.26; Ta -2.59 3.95 0.11; Co 3.43 -1.40 -2.97; Si -3.18 2.85 -2.09; Ta 1.13 1.18 4.56; Ta -0.87 -1.41 4.56; Ta -3.62 2.52 2.26; Ta -1.75 1.17 4.58; Ta 2.89 -4.16 -0.03; Ta 4.86 -1.58 -0.09; Si 2.11 1.72 -4.35; Si -2.27 1.74 -4.32; Ta 2.02 -1.44 4.59; Ta 3.91 -2.75 2.30; Si -0.90 -0.44 -5.23; Co 3.43 2.97 -2.94; Si -4.48 0.81 -2.96; Co -3.16 -0.41 -4.42; Co -0.05 1.80 -5.19; Si 2.13 -2.65 -4.37; Si -2.28 -2.68 -4.39; Co -0.03 -2.61 -5.22; Ta 1.32 5.18 2.37; Co 1.23 3.93 -4.24; Ta -1.01 -5.35 2.34; Ta -1.56 5.20 2.37; Si -0.09 5.24 -2.79; Co 2.04 5.16 -2.10; Co -2.17 5.24 -2.02; Si 4.31 -3.49 -2.36; Ta 0.31 3.87 4.68; Ta -3.78 -1.42 4.58; Si 1.39 -5.61 -2.08; Ta 0.00 -4.02 4.65; Ta 1.88 -5.37 2.38; Si 3.45 -0.47 -5.17; Si -0.93 3.92 -5.03; Co -0.92 -5.78 -2.75; Ta -0.55 6.48 -0.20; Co 1.24 -4.81 -4.25; Ta -2.64 3.80 4.64; Co -3.16 3.97 -4.15; Ta -4.64 1.22 4.56; Ta -5.50 3.82 -0.14; Si 1.28 -1.28 -6.56; Ta 2.92 -4.04 4.66; Ta -2.94 -4.08 4.66; Co 2.16 0.88 -6.50; Co -2.23 0.90 -6.50; Ta 0.13 -0.18 7.00; Co -4.42 1.79 -5.19; Si -0.93 -4.88 -5.03; Ta 5.77 -4.18 0.09; Si -4.43 5.22 -2.41; Ta -4.54 5.16 2.37; Co 4.35 -2.59 -5.23; Co 3.45 -5.71 -2.94; Si 1.29 3.10 -6.49; Ta -0.67 2.44 6.88; Ta -3.56 6.42 0.10; Si -3.11 -1.28 -6.57; Si -0.08 0.94 -7.36; Ta 3.07 -0.06 6.80; Ta 2.11 2.45 6.78; Ta -2.83 0.00 6.99; Co -0.96 -1.31 -7.41; Ta 4.79 -5.40 2.37; Ta -1.91 -2.68 6.85; Co 2.15 -3.54 -6.47; Ta 1.04 -2.76 7.09; Co -2.23 -3.56 -6.46; Si 2.13 6.11 -4.22; Si -2.29 6.10 -4.23; Si 3.50 -4.82 -5.07; Si -3.10 3.11 -6.48; Co -0.02 6.16 -5.11; Co -0.96 3.06 -7.36; Si -0.10 -3.48 -7.31; Ta -5.55 3.83 4.62; Ta 0.87 -6.67 4.66; Co 3.41 -1.31 -7.41; Si 5.61 -5.71 -2.09; Si -5.27 3.94 -5.04; Ta -3.62 2.53 7.10; Ta 4.03 -2.62 6.92; Ta -2.04 -6.69 4.73; Co 5.61 -4.77 -4.18; Co 2.15 5.24 -6.39; Co -2.23 5.23 -6.38; Si 4.30 0.93 -7.35; Co 3.43 3.06 -7.36; Si 1.28 -5.68 -6.45; Ta -1.64 5.06 6.89; Co 1.22 -0.39 -8.68; Ta -0.93 -5.35 6.97; Ta 1.34 5.11 7.18; Si -0.09 5.27 -7.26; Ta 1.89 -5.39 6.94; Ta 3.83 -6.63 4.73; Ta -6.35 6.42 0.03; Co -0.99 1.12 8.99; Co -4.42 6.16 -5.11; Si 2.11 1.75 -8.73; Si 4.28 -3.48 -7.31; Si -2.28 1.74 -8.74; Si -1.68 -1.14 8.99; Co -3.16 -0.39 -8.69; Si 2.09 -2.65 -8.69; Co -0.96 -5.73 -7.32; Si -2.29 -2.64 -8.67; Si 2.50 -1.25 8.95; Si 1.30 1.14 9.26; Co 1.23 3.96 -8.63; Si -0.93 -0.45 -9.56; Co 3.56 1.21 8.90; Co -0.89 -3.34 9.04; Ta -4.53 5.09 6.99; Co -0.04 1.79 -9.60; Si -1.81 3.41 9.02; Co -0.04 -2.58 -9.54; Co 0.40 -1.05 9.83; Co 3.42 -5.73 -7.31; Co 1.23 -4.81 -8.60; Si 2.78 3.47 8.97; Co -3.15 3.96 -8.64; Si -4.46 5.28 -7.26; Si 3.47 -0.44 -9.55; Co 0.44 3.31 9.62; Ta 4.79 -5.33 7.26; Si -3.13 1.09 9.68; Co 3.34 -3.43 9.08; Si 5.66 -5.68 -6.44; Si -0.90 3.91 -9.50; Si -3.17 -3.28 9.32; Si 1.22 -3.35 9.81; Co -4.04 -1.10 9.65; Si -0.91 -4.84 -9.43; Co -0.78 5.64 9.07; Co -4.42 1.79 -9.62; Si 2.11 6.09 -8.64; Co 4.34 -2.58 -9.52; Si -2.27 6.09 -8.65; Si 3.47 3.91 -9.52; Si -1.93 -5.45 9.22; Si 1.26 -1.27 -10.92; Co 2.17 0.86 -10.87; Si 2.66 -5.50 9.30; Si 3.46 -4.85 -9.44; Co -2.25 0.86 -10.91; Co -3.93 3.40 9.89; Si -0.91 0.23 11.17; Co -0.04 6.13 -9.50; Co 0.39 -5.48 9.90; Co 5.60 -4.81 -8.58; Si 1.29 5.48 9.89; Co -1.83 -2.03 11.09; Si -3.11 -1.28 -10.98; Si 1.29 3.09 -11.00; Co -1.77 2.40 11.11; Si -3.06 5.53 9.62; Co -2.22 -3.52 -10.74; Co 2.13 -3.53 -10.79; Co 2.58 2.39 11.05; Co 2.60 -2.00 11.13; Si 3.45 0.25 11.08; Si -3.10 3.10 -10.93; Co -5.30 5.67 9.15; Si -0.94 -4.15 11.25; Si -0.88 4.59 11.20; Co -4.42 6.14 -9.49; Co 2.14 5.22 -10.80; Co -2.21 5.23 -10.79; Si 1.27 -5.68 -10.84; Co 4.77 -5.40 10.07; Si 3.46 -4.14 11.32; Co -1.80 -6.37 11.30; Co 2.59 -6.45 11.28; Si -5.29 4.63 11.25; Si 5.66 -5.67 -10.77"}, "notes_on_the_results": {"doubts": ["r²SCAN gives CoSi moments here that are probably that functional's error, and which have moved its values at such interfaces by up to about 30%. So the other methods are the better guide.", "In r²SCAN, in the perfect crystal, the final single point has forces of up to 0.46 eV/Å, so the form may lie somewhat lower.", "In r²SCAN, at the interface, the cell without the guest is magnetic, which may be an artefact."]}, "run_times": ["relaxations with the learned potential PET-MAD, which propose the guest's sites, 2 runs (128 to 204 atoms): 367 to 882 s each on 16 vCPUs (AMD EPYC).", "r²SCAN relaxation, 5 runs (128 to 129 atoms): 208 to 440 s each on 8 vCPUs (AMD EPYC, Intel Xeon).", "r²SCAN single point, with a search for lower electronic states, in the DFT code (128 atoms): 631 s on 16 vCPUs (Intel Xeon).", "r²SCAN single point, with a search for lower electronic states, in the DFT code, 8 runs (129 to 205 atoms): 66 to 406 s each on one H100.", "PBEsol stresses of the perfect crystal, for its lattice, in the DFT code (8 atoms): 11 s on 16 vCPUs (AMD EPYC).", "PBEsol single point, with a search for lower electronic states, in the DFT code, 3 runs (129 to 205 atoms): 30 to 33 s each on one H100.", "PBEsol single point, with a search for lower electronic states, in the DFT code (128 atoms): 33 s on one H200.", "RPBE stresses of the perfect crystal, for its lattice, in the DFT code (8 atoms): 11 s on 16 vCPUs (AMD EPYC).", "RPBE single point, with a search for lower electronic states, in the DFT code, 3 runs (129 to 205 atoms): 34 to 37 s each on one H100.", "RPBE single point, with a search for lower electronic states, in the DFT code (128 atoms): 27 s on one H200.", "r²SCAN relaxation, 10 runs (204 to 205 atoms): 408 to 1,903 s each on 16 vCPUs (AMD EPYC, Intel Xeon).", "r²SCAN single point, with a search for lower electronic states, in the DFT code, in which at least one calculation stopped for want of memory (204 atoms): 9,598 s on 32 vCPUs (AMD EPYC 9755).", "r²SCAN relaxation (204 atoms): 18 s on one H100."]}